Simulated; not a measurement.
{"material": "amorphous SiO₂/largely crystalline HfO₂ with an oxide layer of Be, at 10.9×10¹⁴ cations/cm²", "family": "thinner and thicker dipole layers between amorphous silica and largely crystalline hafnia", "design": {"dopant": "Be", "codopant": null, "share": 50, "cations": 12}, "added_cations_1e14_per_cm2": {"Be": 10.88}, "method": "Learned potentials made this structure. NEP89 quenched the two films, and PET-MAD relaxed them, and then, with every mass set to 25 u, melted the middle of the stack at 5000 K, held it at 3200 K for 4.5 ps, cooled it to 1400 K in 9 ps and then to 100 K, and relaxed it. r²SCAN at 500 eV (PAW, Γ point, dipole correction) then relaxed it for up to 12 steps, towards 0.12 eV/Å. Atoms tagged 0 stayed where the potentials put them, and those tagged 2 moved as one body. The undoped stacks' and crystalline oxides' values were calculated beforehand in the DFT code, with the same PAW files. A threshold shift is the vacuum step of a blank, which is the same stack with a layer of HfO₂, less this stack's. The blank's layer has as many cations as this one. What HSE06 adds to the blank is taken from a blank with eight. No cell was tested for whether bonds still join the silica to the hafnia.", "check_against_measurements": "At this dose the method failed its check. With La, Al and Y, mean shifts from the blank were 0.37 V off, where predicting no shift gives 0.29, though the three came out in the measured order. From the stack with no layer, which wasn't the check's zero, they were 0.20 V off. The measured values were interpolated or scaled from other doses, and the other elements and quantities are unchecked at this one. No measured shift was compared for Be.", "limits": "There is no silicon channel, gate metal or fixed charge, and the layer was put at the interface by hand. The potentials have no explicit long-range electrostatics. PET-MAD's energies favour large dipoles more than r²SCAN's do, so it probably exaggerates differences between layers. The slab's free faces can set its gap. The melt's height is fixed by an assumed volume for each oxide, which the added thickness mostly repeats.", "note": "This is one small glass. Its step scatters from glass to glass by 0.6 to 1.2 V, depending on the layer, so only the mean of many is a prediction. A state's shares are as the DFT code divides it among the atoms, and another division would give other shares.", "zero_of_the_shifts": "The blank only adds HfO₂ to HfO₂, which should shift nothing, yet its vacuum step lies 0.41 ± 0.05 V from that of the stack with no layer, for an unknown cause. So the zero of these shifts is unsure by about that much, and those from the blank were mostly more negative than the measured ones. This layer's mean shift is negative from the blank and positive from the stack with no layer, so the calculation doesn't show which way it moves a threshold.", "threshold_shift_of_all_cells_V": {"mean": -0.054, "standard_error": 0.084, "cells": 128, "mean_from_the_stack_with_no_layer": 0.356}, "r2SCAN": {"vacuum_step_hafnia_less_silica_eV": -1.2, "slab_gap_eV": 3.89, "highest_filled_state_shares": {"O": 0.96, "Si": 0.0, "Hf": 0.04, "Be": 0.0}, "lowest_empty_state_shares": {"O": 0.37, "Si": 0.0, "Hf": 0.61, "Be": 0.01}, "threshold_shift_V": 0.132, "largest_force_left_eV_per_angstrom": 0.116, "dopants": {"Be": {"effective_coordination_number": 3.34, "oxygen_bond_angstrom": 1.603, "share_of_its_oxygens_on_Si": 0.57, "share_of_its_oxygens_on_Hf": 0.67}}, "Si_O_Si_bridges": 39, "oxygens_on_one_Si": 19, "O_O_bonds": 0}, "structure_from_the_learned_potentials": {"cell_angstrom": [10.5, 10.5, 28.0], "elements": "O O Si O Si O Si O O O O Si O Si O O Si O O O O O O Si O O O O Si O O O Si Si Si O O Si O O Si O Si O O Si Si O O Si O Si Si O Si Si O O O O O O O O O O O Si O O Si Si Hf O O Hf O Hf Hf O O O O O O Hf O Hf O O O O O Hf Hf O Hf Hf O O Hf Hf O O Hf Hf Hf O O Hf O Hf O O O O O O Hf Hf O O O Hf O Hf O O O O O O O O O O O O Hf O O O Hf Hf Be O Be O O Be O Be O O O O O Be Be Be O Be O Be O Be Be Be", "tags": "111000110001001010101111110011110111101001001100010100001011100110110101222222112212222211212222122111211211212111222212121211211121111121121121111111111111111111111111", "positions_angstrom": [[6.222, 2.831, 10.316], [3.022, 7.478, 13.908], [1.794, 7.81, 11.162], [10.055, 2.446, 8.975], [4.059, 4.326, 6.025], [10.076, 6.903, 7.816], [3.158, 6.173, 12.957], [7.434, 1.718, 12.229], [9.13, 8.247, 5.938], [6.52, 6.773, 7.78], [8.006, 0.011, 5.87], [4.693, 9.222, 10.822], [5.602, 4.932, 5.959], [1.937, 6.441, 5.717], [1.126, 7.488, 9.75], [5.473, 0.71, 6.607], [6.075, 5.705, 13.078], [7.048, 4.171, 8.012], [7.149, 5.26, 10.367], [9.766, 10.467, 7.723], [8.877, 0.527, 10.258], [5.686, 8.244, 9.982], [3.274, 8.453, 10.953], [3.214, 1.085, 9.53], [3.499, 2.653, 9.857], [1.968, 6.357, 11.852], [3.003, 5.303, 5.179], [2.064, 6.485, 7.342], [8.618, 0.668, 11.863], [6.943, 7.17, 12.533], [1.924, 0.569, 10.335], [4.615, 6.089, 12.281], [3.913, 1.186, 6.451], [8.594, 5.968, 10.23], [6.241, 4.232, 9.513], [4.978, 9.654, 18.728], [5.73, 0.956, 17.027], [9.46, 9.825, 6.233], [4.702, 4.816, 9.569], [7.665, 1.368, 8.064], [1.809, 9.397, 5.974], [8.172, 7.463, 9.658], [6.841, 5.403, 6.956], [6.835, 9.361, 7.983], [8.271, 9.624, 12.466], [0.18, 3.772, 9.676], [6.793, 7.977, 8.838], [0.389, 10.054, 5.449], [3.007, 0.001, 5.742], [6.055, 2.606, 11.948], [3.948, 2.685, 5.733], [3.317, 4.06, 9.053], [1.074, 7.456, 8.177], [0.328, 6.162, 5.412], [9.141, 1.09, 8.739], [9.542, 6.713, 6.29], [4.461, 0.096, 9.979], [3.537, 4.511, 7.505], [2.717, 4.858, 13.809], [4.727, 1.836, 12.452], [1.681, 4.286, 9.256], [3.166, 1.264, 7.897], [1.465, 8.93, 7.537], [9.623, 4.994, 9.424], [5.513, 9.437, 12.264], [2.218, 7.992, 5.212], [1.166, 3.379, 15.548], [6.616, 1.306, 15.684], [8.254, 5.712, 6.176], [2.03, 2.371, 13.201], [6.946, 0.243, 7.113], [2.369, 3.418, 14.406], [9.965, 9.022, 22.384], [2.961, 2.524, 20.815], [8.21, 4.928, 22.811], [8.214, 1.114, 21.295], [9.959, 2.526, 20.812], [4.712, 1.114, 21.299], [6.456, 1.976, 18.657], [7.786, 3.444, 18.158], [2.962, 7.772, 20.799], [1.213, 10.166, 22.816], [8.087, 0.911, 19.062], [8.216, 10.17, 22.816], [9.963, 5.245, 20.996], [6.464, 9.023, 22.388], [6.462, 10.499, 21.006], [1.215, 6.36, 21.279], [3.686, 5.657, 16.544], [9.121, 4.075, 15.921], [4.71, 10.17, 22.821], [5.867, 7.93, 16.735], [9.968, 7.772, 20.796], [2.964, 3.778, 22.397], [6.462, 3.781, 22.392], [8.211, 2.484, 22.768], [5.08, 4.285, 15.916], [9.961, 3.779, 22.394], [9.964, 10.499, 21.0], [9.298, 7.348, 14.041], [6.247, 8.299, 18.621], [8.501, 5.958, 15.599], [4.714, 2.482, 22.772], [6.876, 5.534, 16.702], [9.952, 9.224, 13.875], [1.213, 1.113, 21.294], [1.878, 2.144, 17.182], [0.274, 9.191, 18.066], [1.213, 7.724, 22.754], [9.884, 7.454, 18.6], [1.213, 4.922, 22.812], [4.28, 7.549, 15.658], [6.562, 2.949, 15.51], [4.926, 6.342, 19.075], [6.463, 5.246, 20.991], [8.216, 7.73, 22.75], [6.458, 2.525, 20.812], [2.965, 5.243, 20.998], [2.971, 5.811, 18.383], [8.214, 6.363, 21.277], [10.203, 3.722, 13.507], [4.714, 4.927, 22.812], [8.111, 6.391, 19.16], [2.963, 9.021, 22.386], [9.184, 9.65, 15.588], [9.171, 10.472, 17.434], [1.209, 2.479, 22.769], [5.297, 3.764, 17.891], [3.062, 0.49, 17.049], [0.152, 3.465, 11.274], [6.465, 7.776, 20.798], [2.827, 10.436, 12.78], [1.645, 1.624, 19.047], [7.658, 5.439, 13.849], [9.842, 6.728, 16.813], [8.13, 1.46, 16.385], [4.717, 7.729, 22.75], [0.421, 0.89, 16.75], [6.684, 5.058, 18.597], [2.963, 10.497, 21.003], [5.319, 5.895, 14.613], [4.466, 1.581, 19.15], [4.714, 6.362, 21.277], [1.716, 9.54, 16.7], [8.397, 6.562, 12.961], [6.356, 0.358, 14.472], [4.408, 0.376, 17.956], [9.262, 5.889, 11.754], [2.654, 3.82, 18.336], [5.23, 10.079, 13.8], [1.173, 6.431, 19.073], [0.355, 2.469, 12.642], [0.91, 8.922, 11.965], [6.05, 4.075, 12.657], [1.352, 9.348, 14.748], [2.838, 7.936, 17.08], [3.588, 2.961, 15.412], [9.997, 4.53, 12.229], [1.779, 10.271, 11.646], [3.287, 1.416, 12.743], [4.183, 9.406, 14.754], [2.809, 9.264, 13.896], [8.195, 8.84, 18.26], [8.086, 3.097, 16.556], [10.028, 0.987, 12.675], [10.245, 3.65, 14.993], [3.004, 2.506, 19.326], [6.934, 8.702, 12.332]]}, "structure_after_r2SCAN": {"cell_angstrom": [10.5, 10.5, 28.0], "elements": "O O Si O Si O Si O O O O Si O Si O O Si O O O O O O Si O O O O Si O O O Si Si Si O O Si O O Si O Si O O Si Si O O Si O Si Si O Si Si O O O O O O O O O O O Si O O Si Si Hf O O Hf O Hf Hf O O O O O O Hf O Hf O O O O O Hf Hf O Hf Hf O O Hf Hf O O Hf Hf Hf O O Hf O Hf O O O O O O Hf Hf O O O Hf O Hf O O O O O O O O O O O O Hf O O O Hf Hf Be O Be O O Be O Be O O O O O Be Be Be O Be O Be O Be Be Be", "tags": "111000110001001010101111110011110111101001001100010100001011100110110101222222112212222211212222122111211211212111222212121211211121111121121121111111111111111111111111", "positions_angstrom": [[6.239, 2.917, 10.395], [3.318, 7.785, 13.805], [1.884, 7.937, 11.128], [10.055, 2.446, 8.975], [4.059, 4.326, 6.025], [10.076, 6.903, 7.816], [3.406, 6.439, 12.902], [7.668, 1.969, 12.234], [9.13, 8.247, 5.938], [6.52, 6.773, 7.78], [8.006, 0.011, 5.87], [4.792, 9.339, 10.799], [5.602, 4.932, 5.959], [1.937, 6.441, 5.717], [1.18, 7.516, 9.752], [5.473, 0.71, 6.607], [6.288, 5.918, 13.021], [7.048, 4.171, 8.012], [7.2, 5.308, 10.37], [9.766, 10.467, 7.723], [8.911, 0.57, 10.27], [5.696, 8.276, 9.968], [3.35, 8.603, 10.916], [3.254, 1.136, 9.51], [3.55, 2.697, 9.862], [2.138, 6.528, 11.874], [3.003, 5.303, 5.179], [2.064, 6.485, 7.342], [8.762, 0.828, 11.87], [7.146, 7.375, 12.445], [1.931, 0.635, 10.25], [4.842, 6.291, 12.191], [3.913, 1.186, 6.451], [8.649, 6.014, 10.184], [6.266, 4.282, 9.528], [5.354, 10.072, 18.645], [6.071, 1.347, 16.955], [9.46, 9.825, 6.233], [4.726, 4.868, 9.56], [7.665, 1.368, 8.064], [1.809, 9.397, 5.974], [8.201, 7.494, 9.609], [6.841, 5.403, 6.956], [6.835, 9.361, 7.983], [8.4, 9.827, 12.502], [0.194, 3.784, 9.635], [6.793, 7.977, 8.838], [0.389, 10.054, 5.449], [3.007, 0.001, 5.742], [6.217, 2.75, 12.036], [3.948, 2.685, 5.733], [3.34, 4.098, 9.058], [1.074, 7.456, 8.177], [0.328, 6.162, 5.412], [9.141, 1.09, 8.739], [9.542, 6.713, 6.29], [4.534, 0.205, 9.955], [3.537, 4.511, 7.505], [3.03, 5.139, 13.799], [4.982, 1.832, 12.638], [1.7, 4.298, 9.232], [3.166, 1.264, 7.897], [1.465, 8.93, 7.537], [9.627, 4.993, 9.373], [5.676, 9.644, 12.179], [2.218, 7.992, 5.212], [1.44, 3.736, 15.485], [6.94, 1.671, 15.6], [8.254, 5.712, 6.176], [2.283, 2.631, 13.188], [6.946, 0.243, 7.113], [2.652, 3.706, 14.368], [10.331, 9.531, 22.268], [3.327, 3.034, 20.699], [8.576, 5.438, 22.694], [8.58, 1.624, 21.179], [10.325, 3.036, 20.696], [5.078, 1.624, 21.182], [6.802, 2.384, 18.561], [8.109, 3.852, 18.04], [3.327, 8.282, 20.682], [1.579, 10.676, 22.7], [8.463, 1.36, 18.952], [8.582, 10.68, 22.7], [10.329, 5.754, 20.88], [6.83, 9.532, 22.272], [6.828, 11.008, 20.89], [1.58, 6.869, 21.162], [4.021, 6.074, 16.466], [9.412, 4.471, 15.849], [5.076, 10.679, 22.705], [6.212, 8.393, 16.554], [10.334, 8.282, 20.68], [3.329, 4.287, 22.28], [6.828, 4.29, 22.275], [8.577, 2.994, 22.651], [5.354, 4.65, 15.877], [10.327, 4.288, 22.278], [10.33, 11.008, 20.884], [9.494, 7.599, 13.927], [6.598, 8.706, 18.462], [8.755, 6.321, 15.501], [5.08, 2.992, 22.656], [7.143, 5.953, 16.634], [10.176, 9.487, 13.827], [1.579, 1.623, 21.178], [2.221, 2.534, 17.109], [0.622, 9.572, 17.933], [1.579, 8.233, 22.638], [10.224, 7.849, 18.464], [1.579, 5.432, 22.696], [4.604, 7.954, 15.54], [6.865, 3.324, 15.46], [5.288, 6.806, 18.956], [6.829, 5.755, 20.874], [8.582, 8.24, 22.633], [6.824, 3.034, 20.695], [3.331, 5.752, 20.882], [3.319, 6.246, 18.302], [8.58, 6.872, 21.16], [10.391, 3.89, 13.473], [5.08, 5.436, 22.696], [8.454, 6.822, 19.047], [3.328, 9.53, 22.27], [9.454, 9.991, 15.523], [9.521, 10.879, 17.348], [1.574, 2.989, 22.652], [5.622, 4.176, 17.846], [3.406, 0.879, 16.988], [0.197, 3.536, 11.24], [6.831, 8.285, 20.681], [2.922, 10.66, 12.658], [1.988, 2.07, 18.978], [7.876, 5.645, 13.764], [10.114, 7.104, 16.691], [8.469, 1.84, 16.262], [5.082, 8.239, 22.633], [0.779, 1.266, 16.646], [7.03, 5.466, 18.53], [3.329, 11.007, 20.886], [5.58, 6.241, 14.537], [4.796, 2.016, 19.045], [5.079, 6.871, 21.161], [2.068, 9.93, 16.591], [8.592, 6.775, 12.874], [6.634, 0.694, 14.422], [4.755, 0.788, 17.879], [9.39, 6.004, 11.672], [2.997, 4.259, 18.228], [5.412, 10.614, 13.65], [1.52, 6.881, 18.962], [0.497, 2.642, 12.622], [1.007, 9.062, 11.919], [6.139, 4.226, 12.73], [1.592, 9.611, 14.676], [3.193, 8.338, 16.993], [3.863, 3.278, 15.401], [10.096, 4.647, 12.183], [1.851, 10.413, 11.582], [3.437, 1.603, 12.736], [4.386, 9.819, 14.622], [3.023, 9.53, 13.8], [8.546, 9.261, 18.168], [8.372, 3.479, 16.444], [10.212, 1.128, 12.637], [10.511, 3.955, 14.95], [3.356, 2.97, 19.214], [7.082, 8.91, 12.321]]}, "run_times": ["melt and quench of 2 cells with the learned potential PET-MAD, 64 runs (168 atoms): 2,757 to 4,748 s each on 4 vCPUs (AMD EPYC, Intel Xeon).", "r²SCAN relaxation, 128 runs (168 atoms): 110 to 756 s each on 16 vCPUs (AMD EPYC, Intel Xeon).", "HSE06 single point, 4 runs (168 atoms): 396 to 638 s each on 16 vCPUs (AMD EPYC, Intel Xeon)."]}